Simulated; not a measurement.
{"formula": "Ag2SbTe5", "space_group": "P-1", "property": "orbital make-up of the electronic states", "method": {"name": "r²SCAN+rVV10, with Löwdin's projections of the states", "program": "our DFT code", "known_error": "In our tests on 61 crystals, our DFT code and VASP agreed within 0.05 eV on a centre and 1 point on a share nine times in ten, but another choice of orbitals often changes a share by 10 to 60% of itself, and typically moves a centre by 0.1 eV, or by 0.3 for an early metal's d and 0.7 for a metal's p."}, "notes": ["Our DFT code projects the states on free atoms' orbitals, made orthogonal by Löwdin's method, and our own script averages over energy, so counts and shares are approximate.", "A shell's centre is the mean energy of the middle 80% of its filled states, over all its element's atoms, and its marks are the means around their 10% and 90% points. Its count includes its share of the bonds, so a formally empty shell has one too.", "Energies are from the Fermi level, and states are counted down to −12 eV, or −17 for Sb 5s, Sb 5p, Te 5s and Te 5p. A shell may have gaps between its marks, so its centre is a mean and needn't be a level. Weight in a distant band can pull a mark far out, and the centre too.", "Densities of states are of both spins, and are converged to about 5%, except beside narrow peaks and in dips. Those at the Fermi level are averaged over about 0.1 eV, so beside a steep edge they take in its tail.", "The rest of the states lies in shells that aren't named, such as most elements' outer s, or in no orbital, as between the atoms. Most metals' empty p shells aren't projected on, so their neighbours' counts and shares take in part of that weight.", "These states are calculated without spin–orbit coupling, which would split Sb 5p and Te 5p."], "values": {"filled_shells": {"Ag 4d": {"electrons_per_atom": 9.9, "centre_eV": -4.47, "lower_mark_eV": -5.3, "upper_mark_eV": -3.5}, "Sb 5s": {"electrons_per_atom": 1.8, "centre_eV": -9.32, "lower_mark_eV": -12.7, "upper_mark_eV": -3.3}, "Sb 5p": {"electrons_per_atom": 3.0, "centre_eV": -3.8, "lower_mark_eV": null, "upper_mark_eV": -0.8}, "Te 5s": {"electrons_per_atom": 1.9, "centre_eV": -11.7, "lower_mark_eV": -13.3, "upper_mark_eV": -6.7}, "Te 5p": {"electrons_per_atom": 4.2, "centre_eV": -3.43, "lower_mark_eV": -6.5, "upper_mark_eV": -1.0}}, "states_at_the_fermi_level_per_eV_per_atom": 0.31, "mean_states_per_eV_per_atom_in_ranges_from_the_fermi_level": {"−1.5 to 0 eV": 0.42, "−0.3 to 0 eV": 0.3, "0 to 0.3 eV": 0.33, "0 to 1.5 eV": 0.44}, "shares_at_the_fermi_level_percent": {"Te 5p": 70, "Sb 5p": 16, "Te 5s": 6, "Sb 5s": 2, "Ag 4d": 1, "the rest": 5}, "states_at_the_fermi_level_per_eV_per_atom_of_its_element": {"Ag 4d": 0.013, "Sb 5s": 0.044, "Sb 5p": 0.41, "Te 5s": 0.028, "Te 5p": 0.35}}, "structure": {"cell": {"a": 6.188, "b": 6.817, "c": 6.84, "alpha": 78.5, "beta": 63.1, "gamma": 63.86}, "sites": [["Ag", "1a", 0, 0, 0], ["Ag", "1d", 0.5, 0, 0], ["Sb", "1g", 0, 0.5, 0.5], ["Te", "1h", 0.5, 0.5, 0.5], ["Te", "2i", 0.2222, 0.0084, 0.5473], ["Te", "2i", 0.2697, 0.4522, 0.0076]], "relaxed_in": "r²SCAN+rVV10", "starting_structure": "a calculated one from the Alexandria database"}, "ground_state": {"method": "r²SCAN+rVV10", "program": "our DFT code", "energy_above_hull_meV_per_atom": 93, "magnetic_order": "none"}, "notes_on_the_results": {"notes": ["Part of Sb 5p lies far down, among the s bands, which pull its lower mark down to −9.5 eV, so that isn't given as a value.", "Within 1.5 eV of the Fermi level the density of states, per eV and atom and averaged over about 0.1 eV, is highest (0.61) at −1.25 eV. Within 1.5 eV of the Fermi level it is lowest (0.29) at −0.30 eV."]}, "run_times": {"this_property": ["Our DFT code, r²SCAN+rVV10 single point with density of states (8 atoms, 252 k-points, 1,573-point k-mesh for the density of states): 63 s on 16 vCPUs (AMD EPYC)."]}}